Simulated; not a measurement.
{"formula": "BaHfS3", "space_group": "Pm-3m", "property": "refractive index and optical absorption", "method": {"name": "r²SCAN+rVV10 by independent particles, moved to HSE06's gap, without excitons, local fields, phonons or spin–orbit coupling", "program": "dft", "known_error": "In our tests on 54 crystals with direct gaps over 1.2 eV, it missed the refractive index measured below the gap by 3% on average, while Abbe numbers were about a quarter too high, and absorption near the edge was often only half the measured."}, "notes": ["The onsets share the error of HSE06's gap. In our tests on 150 semiconductors to which it gave 1 to 4 eV, HSE06 missed the measured gap by 0.3 eV on average, and was up to about 1 eV too narrow in ionic ones."], "caution": "Some of these results are doubtful; see the notes after them.", "values": {"refractive_index_at_long_wavelengths": 2.75, "electronic_permittivity": 7.56, "refractive_index_at_589_nm": 3.29, "abbe_number": null, "onset_of_direct_absorption_at_1_per_μm_eV": 1.89, "onset_above_band_gap_eV": 0.45, "onset_of_direct_absorption_at_10_per_μm_eV": 2.35, "direct_absorption_at_589_nm_per_μm": 5.0, "efficiency_of_an_ideal_solar_cell_0.5_μm_thick_by_direct_absorption_percent": 17.7}, "structure": {"cell": {"a": 4.976}, "sites": [["Ba", "1a", 0, 0, 0], ["Hf", "1b", 0.5, 0.5, 0.5], ["S", "3c", 0, 0.5, 0.5]], "relaxed_in": "r²SCAN+rVV10", "starting_structure": "a calculated one from the Alexandria database"}, "ground_state": {"method": "r²SCAN+rVV10", "program": "dft", "energy_above_hull_meV_per_atom": 29, "magnetic_order": "none"}, "notes_on_the_results": {"notes": ["Every transition is moved up by 0.48 eV, which makes the least direct gap 1.87 eV, as in HSE06. The band gap in HSE06 is 1.44 eV, and without phonons nothing is absorbed between the two.", "The transition across r²SCAN+rVV10's least direct gap, at Γ, is allowed: its Kane energy 2|p|²/m is 1.72 eV, as a mean over polarisations. Several states lie at each end, and the Kane energy is summed over those at one end.", "Up to 9 eV, the mean ε₂, smoothed by 0.1 eV, has peaks of 9.2 at 4.5 eV, 6.7 at 6.2 eV and 7.4 at 7.6 eV.", "Light of 589 nm lies above the direct gap, so the index there is the real part of a complex one, which we haven't tested and which can change fast with the wavelength. The index rises by 0.1788 from 656 to 486 nm, for an Abbe number of 12.8, which doesn't count, since the crystal absorbs at or near those wavelengths.", "Sunlight (AM1.5G) offers 31.1 mA/cm² above the band gap of 1.44 eV, of which a film 500 nm thick on a mirror, with no reflection at its front, absorbs 17.0 by direct transitions. With only the radiative loss of a perfect absorber with that gap, a film's efficiency would be 17.7%. With so indirect a gap a real film also absorbs with a phonon's help, as silicon does, and could be far more efficient.", "Spin–orbit coupling, which is left out, narrows the least direct gap by 0.16 eV, and may move the onsets by as much. The absorption at 589 nm could then be much stronger.", "The remaining notes are on the crystal's structure and ground state.", "The crystal lies 29 meV per atom above another structure of this formula, one from the Materials Project in space group Pnma.", "At its size, the gap in r²SCAN+rVV10 is typically 20 to 40% too narrow, by our tests, and can be under half the real one."]}, "run_times": {"this_property": ["HSE06 single point (5 atoms, 128 k-points): 8 s on 16 vCPUs (AMD EPYC).", "r²SCAN+rVV10 single point with independent-particle optics (5 atoms, 256 k-points, 61 bands, k·p interpolation between the k-points): 30 s on 4 vCPUs (Intel Xeon).", "r²SCAN+rVV10 single point with independent-particle optics (5 atoms, 256 k-points, 1 k-point for the optics, 19 empty bands): 18 s on 4 vCPUs (Intel Xeon).", "Together these used 5.3 vCPU-minutes."]}}